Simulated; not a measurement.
{"conductor": "Mo (bcc)", "grain_boundary": "asymmetric 33.6° boundary (-2 -13 5)/(-3 -3 2) (Σ33)", "guest": "O", "series": ["One O atom in each repeat of the asymmetric 33.6° boundary (-2 -13 5)/(-3 -3 2) (Σ33) of Mo (bcc)"], "method_of_the_energies": "Plane-wave PAW DFT in our DFT code, at 0 K, without vibrations or spin–orbit coupling. The periodic cell has 282 atoms, and two boundaries about 16 Å apart, which an inversion makes alike. r²SCAN relaxed its atoms (to 0.015 eV/Å, on a coarser mesh, and without the program's test for saddles) and its third vector. The energies are single points on a mesh of 16 k-points in the whole zone, in a single layer along the normal, with a Gaussian smearing of 0.15 eV extrapolated to none, and with the search for lower electronic states on. Those in PBEsol and RPBE are on r²SCAN's structures, scaled evenly to each method's own bulk volume. The plane waves fade out smoothly around 540 eV in r²SCAN, 510 eV in PBEsol and 510 eV in RPBE. The segregation energy is the cost of moving the guest to the boundary from the perfect crystal, so a negative one favours the boundary. In the perfect crystal the guest has the lowest of 3 forms that r²SCAN relaxed, in holes that a learned potential proposed or in an atom's place. That cell is fixed, and has 144 sites and 64 k-points. Any of the host's atoms that are gained or lost count at the bulk's energy. The clean boundary has the same cutoffs and k-points.", "method_of_the_resistance": "Landauer transmission at zero bias between two semi-infinite perfect crystals, from plane-wave PAW DFT in our DFT code, in r²SCAN, PBEsol and LAK (the meta-GGA of Lebeda, Aschebrock and Kümmel), all on one structure. The junction's potential comes from a slab of 407 atoms, with about 15 Å or more of each crystal, k-points that span 38 Å or more, a Gaussian smearing of 0.1 eV and no search for lower electronic states. Each crystal's potential comes from a bulk run of its own. The plane waves fade out smoothly around 540 eV in r²SCAN, 510 eV in PBEsol and 570 eV in LAK. The conductance per area, G, is averaged over the electrons' energies at 300 K, with the atoms at rest, and is summed over 42 inequivalent k-points in r²SCAN, on a fixed mesh of 10×8. With G₁ and G₂ the perfect crystals' ballistic conductances, the specific resistance is 1/G − (1/G₁ + 1/G₂)/2, a formula that takes the arriving electrons' directions to be randomised. 1 fΩ m² is 10⁻¹⁵ Ω m². The junction is one boundary of the periodic cell, cut midway to the next on each side, and not relaxed again. The program's second, refined self-consistent run was left out.", "structure_found_by": "The clean boundary is the lowest that r²SCAN relaxed after a search on learned potentials. The learned potential PET-MAD relaxed one O atom in each of 231 of the boundary's holes, which gave 90 unlike sites that lie within 4 Å of its plane and beside a disturbed atom. This series takes that potential's three lowest, and others spread evenly over its ranks. This one was number 47 from the lowest, and r²SCAN relaxed it, with no annealing. The guests repeat with the cell.", "tests": "For three lone O and C atoms at such boundaries in Ru and Cu, finer meshes at the boundary changed the segregation energy by at most 0.025 eV (2.5%). A finer sum over k-points, with 15 Å of each crystal in place of 11, changed the added resistance by at most 3% of itself. Thicker grains weren't tested with a guest. Without one, grains about 1.7 times as thick changed the resistance by 7% in MoSi2, by 4% in Cu and by under 2% in seven other conductors. On 15 ordered grain boundaries in 11 conductors, 25 Å of each crystal in the slab changed the resistance by at most 0.5%. As a second code, SIESTA with TBtrans repeated 21 of our smaller general boundaries and faults in PBEsol, on the same structures and by the same formula. Of those, 9 had guests, and all were drawn at random. Our DFT code's whole resistance differed from SIESTA's by a median 0.9%, and by at most 19%.", "lab_check": "We found no usable measurement of what a known amount of an impurity adds to a boundary's resistance. On elemental metals' clean boundaries this method missed its lab check, as in earlier studies, since real polycrystals resisted up to several times as much. These energies haven't been compared with measurements.", "geometry": {"chosen": "At random, from the boundaries with unlike planes on the two sides that fit a small periodic cell, are turned by over 15° and lie over 10° from a symmetric one, leaving out those near Σ3 to Σ11. It stands for a general boundary, but isn't a draw from a real film's.", "lower grain": {"plane": "(-2 -13 5)", "along_x": "[-1 -1 -3]"}, "upper grain": {"plane": "(-3 -3 2)", "along_x": "[-1 -1 -3]"}, "disorientation_deg": 33.6, "that_smallest_equivalent_rotation's_axis_from_the_boundary's_normal_deg": 90, "sigma": 33, "largest_strain_of_either_grain_in_the_plane_percent": 0.0, "r²SCAN_lattice_constants_A": [3.151, 3.151, 3.151]}, "guests_per_nm2": 0.72, "segregation_energy_eV": {"r²SCAN": -1.07, "PBEsol": -0.96, "RPBE": -0.97}, "resistance": {"r²SCAN": {"specific_resistance_fOhm_m2": 0.887, "conductance_per_fOhm_m2": 0.5846, "perfect_crystal's_ballistic_conductance_per_fOhm_m2": {"lower grain": 1.22, "upper grain": 1.21}, "percent_of_channels_reflected": {"lower grain": 52.2, "upper grain": 51.5}, "percent_that_must_reflect_for_want_of_a_channel_at_the_same_wavevector_of_this_cell": {"lower grain": 6.0, "upper grain": 4.0}, "change_in_the_resistance_on_every_other_k_point_percent": 0.7}, "PBEsol": {"specific_resistance_fOhm_m2": 0.856, "conductance_per_fOhm_m2": 0.6051, "perfect_crystal's_ballistic_conductance_per_fOhm_m2": {"lower grain": 1.27, "upper grain": 1.24}, "percent_of_channels_reflected": {"lower grain": 52.2, "upper grain": 51.4}, "percent_that_must_reflect_for_want_of_a_channel_at_the_same_wavevector_of_this_cell": {"lower grain": 5.0, "upper grain": 4.0}, "change_in_the_resistance_on_every_other_k_point_percent": 1.0}, "LAK": {"specific_resistance_fOhm_m2": 0.937, "conductance_per_fOhm_m2": 0.5589, "perfect_crystal's_ballistic_conductance_per_fOhm_m2": {"lower grain": 1.18, "upper grain": 1.17}, "percent_of_channels_reflected": {"lower grain": 52.6, "upper grain": 52.1}, "percent_that_must_reflect_for_want_of_a_channel_at_the_same_wavevector_of_this_cell": {"lower grain": 6.0, "upper grain": 5.0}, "change_in_the_resistance_on_every_other_k_point_percent": 0.5}}, "its_range_across_methods_as_percent_of_their_mean": 9.1, "resistivity_that_one_such_boundary_across_a_line_every_10_nm_would_add_uOhm_cm": {"r²SCAN": 8.87, "PBEsol": 8.56, "LAK": 9.37}, "the_clean_boundary": {"r²SCAN_energy_J_m2": 2.08, "specific_resistance_fOhm_m2": {"r²SCAN": 0.838, "PBEsol": 0.813, "LAK": 0.886}}, "added_resistance": {"fOhm_m2": {"r²SCAN": 0.049, "PBEsol": 0.043, "LAK": 0.05}, "as_percent_of_the_clean": {"r²SCAN": 5.8, "PBEsol": 5.3, "LAK": 5.7}, "agreement": "Every method has the resistance rise.", "fOhm_m2_on_every_other_k_point": {"r²SCAN": 0.044, "PBEsol": 0.042, "LAK": 0.045}}, "the_boundary": {"about": "In r²SCAN, against the perfect crystal with as many atoms. An atom is disturbed if its dozen or so nearest neighbours lie, as a root mean square, over 0.27 Å from their places on either side. Those counts, the distances and the holes are of the host's atoms alone. A guest's neighbours reach to 1.25 times its shortest bond to another element, allowing for the atoms' sizes.", "guests": [{"height_over_the_boundary's_plane_A": 1.6, "neighbours_A": [["Mo", 1.98], ["Mo", 2.01], ["Mo", 2.12], ["Mo", 2.13], ["Mo", 2.17]], "Voronoi_volume_A3": 11.3, "Bader_charge_e": -1.26}], "the_guest_in_the_bulk": {"sort": "an added atom", "neighbours_A": [["Mo", 1.94], ["Mo", 1.94], ["Mo", 2.12], ["Mo", 2.2], ["Mo", 2.28], ["Mo", 2.42]], "Voronoi_volume_A3": 9.8, "Bader_charge_e": -1.28}, "farthest_that_a_host_atom_moved_A": 0.69, "with_the_guests": {"repeat's_area_A2": 139.7, "excess_volume_A3_per_A2": 0.3, "disturbed_atoms_per_nm2": 30.8, "thickness_of_their_layer_A": 5.6, "change_in_pairs_within_3.8_A_per_nm2": {"Mo–Mo": -11.5}, "shortest_distances_A": {"Mo–Mo": {"here": 2.38, "in_the_bulk": 2.73}}, "roomiest_hole's_distance_to_its_atoms_A": {"here": 2.3, "in_the_bulk": 1.76}}, "clean": {"repeat's_area_A2": 139.7, "excess_volume_A3_per_A2": 0.24, "disturbed_atoms_per_nm2": 31.5, "thickness_of_their_layer_A": 5.3, "change_in_pairs_within_3.8_A_per_nm2": {"Mo–Mo": -8.6}, "shortest_distances_A": {"Mo–Mo": {"here": 2.5, "in_the_bulk": 2.73}}, "roomiest_hole's_distance_to_its_atoms_A": {"here": 2.09, "in_the_bulk": 1.76}}}, "structure": {"repeat_in_the_plane_A": [[10.4499, 0.0, 0.0], [0.0, 13.3676, 0.0]], "lower_crystal": {"fills_the_heights_below_A": 0.0, "vectors_A": [[-5.225, 0.0, 0.0], [0.0, -13.3676, 0.0], [0.475, 5.1985, 0.2239]], "atoms_A": [["Mo", 2.375, 4.085, -0.112]]}, "atoms_between_A": [["Mo", 8.068, 9.279, 0.099], ["Mo", 2.846, 9.281, 0.105], ["Mo", 8.555, 1.114, 0.34], ["Mo", 3.33, 1.117, 0.35], ["Mo", 9.025, 6.312, 0.565], ["Mo", 3.8, 6.313, 0.566], ["Mo", 9.495, 11.507, 0.773], ["Mo", 4.268, 11.508, 0.777], ["Mo", 9.983, 3.347, 1.017], ["Mo", 4.756, 3.346, 1.024], ["Mo", -0.003, 8.538, 1.221], ["Mo", 5.221, 8.535, 1.223], ["Mo", 5.699, 0.371, 1.449], ["Mo", 0.48, 0.373, 1.454], ["Mo", 0.956, 5.572, 1.689], ["Mo", 6.178, 5.57, 1.688], ["Mo", 6.641, 10.764, 1.896], ["Mo", 1.418, 10.768, 1.904], ["Mo", 7.129, 2.609, 2.139], ["Mo", 1.905, 2.61, 2.142], ["Mo", 7.596, 7.792, 2.348], ["Mo", 2.372, 7.795, 2.349], ["Mo", 8.074, 12.994, 2.555], ["Mo", 2.853, 13.001, 2.576], ["Mo", 8.559, 4.828, 2.807], ["Mo", 3.34, 4.829, 2.818], ["Mo", 9.013, 10.019, 3.009], ["Mo", 3.786, 10.026, 3.013], ["Mo", 9.507, 1.866, 3.253], ["Mo", 4.279, 1.866, 3.268], ["Mo", 9.969, 7.048, 3.477], ["Mo", 4.746, 7.047, 3.481], ["Mo", 5.21, 12.245, 3.681], ["Mo", -0.006, 12.246, 3.684], ["Mo", 0.496, 4.095, 3.952], ["Mo", 5.718, 4.087, 3.961], ["Mo", 6.157, 9.269, 4.127], ["Mo", 0.939, 9.277, 4.13], ["Mo", 6.638, 1.105, 4.321], ["Mo", 1.437, 1.124, 4.348], ["Mo", 1.895, 6.294, 4.592], ["Mo", 7.115, 6.283, 4.592], ["Mo", 7.569, 11.493, 4.796], ["Mo", 2.355, 11.513, 4.832], ["Mo", 8.1, 3.377, 5.041], ["Mo", 2.878, 3.374, 5.069], ["Mo", 8.534, 8.547, 5.245], ["Mo", 3.312, 8.55, 5.247], ["Mo", 9.05, 0.34, 5.423], ["Mo", 3.806, 0.38, 5.486], ["Mo", 9.507, 5.537, 5.711], ["Mo", 4.295, 5.541, 5.731], ["Mo", 9.908, 10.738, 5.908], ["Mo", 4.681, 10.751, 5.917], ["Mo", 0.021, 2.638, 6.179], ["Mo", 5.243, 2.621, 6.191], ["Mo", 0.452, 7.839, 6.353], ["Mo", 5.679, 7.825, 6.369], ["Mo", 6.151, 12.978, 6.537], ["Mo", 0.933, 13.026, 6.567], ["Mo", 1.468, 4.81, 6.932], ["Mo", 6.7, 4.743, 7.02], ["Mo", 7.067, 9.964, 7.037], ["Mo", 7.692, 1.8, 7.039], ["Mo", 1.853, 9.985, 7.041], ["Mo", 2.43, 1.949, 7.221], ["Mo", 8.051, 7.076, 7.364], ["Mo", 2.834, 7.109, 7.373], ["Mo", 8.461, 12.308, 7.648], ["Mo", 3.215, 12.397, 7.761], ["Mo", 3.802, 4.081, 8.196], ["Mo", 10.232, 1.2, 8.293], ["Mo", 4.161, 9.164, 8.302], ["Mo", 9.369, 9.143, 8.323], ["Mo", 5.04, 1.096, 8.383], ["Mo", 0.064, 6.374, 8.441], ["Mo", 5.274, 6.351, 8.461], ["Mo", 9.141, 4.169, 8.566], ["Mo", 0.254, 11.457, 8.612], ["Mo", 5.48, 11.493, 8.655], ["Mo", 7.488, 2.218, 9.378], ["Mo", 2.574, 6.204, 9.684], ["Mo", 2.545, 1.788, 9.708], ["Mo", 7.809, 6.28, 9.709], ["Mo", 7.918, 10.816, 9.747], ["Mo", 2.687, 10.781, 9.759], ["Mo", 6.499, 8.585, 10.004], ["Mo", 1.277, 8.542, 10.022], ["Mo", 1.128, 3.961, 10.058], ["Mo", 6.265, 4.169, 10.226], ["Mo", 1.292, 13.004, 10.376], ["Mo", 6.563, 13.075, 10.384], ["O", 8.31, 0.887, 10.583], ["Mo", 10.188, 1.842, 10.928], ["Mo", 4.943, 1.888, 10.949], ["Mo", 10.204, 6.264, 10.972], ["Mo", 4.95, 6.312, 10.995], ["Mo", 5.054, 10.681, 11.03], ["Mo", 10.282, 10.657, 11.042], ["Mo", 3.663, 12.971, 11.544], ["Mo", 8.786, 4.063, 11.544], ["Mo", 3.583, 8.467, 11.545], ["Mo", 8.826, 8.475, 11.552], ["Mo", 3.516, 4.028, 11.557], ["Mo", 8.946, 12.779, 11.784], ["Mo", 2.113, 6.257, 12.261], ["Mo", 7.364, 1.862, 12.273], ["Mo", 7.35, 6.292, 12.286], ["Mo", 2.139, 1.831, 12.297], ["Mo", 2.192, 10.703, 12.339], ["Mo", 7.403, 10.683, 12.341], ["Mo", 0.714, 4.025, 12.904], ["Mo", 5.966, 8.484, 12.92], ["Mo", 0.747, 8.464, 12.929], ["Mo", 5.946, 4.051, 12.937], ["Mo", 5.969, 12.954, 12.969], ["Mo", 0.786, 12.944, 12.994], ["Mo", 9.737, 6.243, 13.607], ["Mo", 4.508, 6.26, 13.613], ["Mo", 4.533, 1.825, 13.615], ["Mo", 9.756, 1.822, 13.635], ["Mo", 4.545, 10.713, 13.638], ["Mo", 9.791, 10.654, 13.692], ["Mo", 8.327, 4.034, 14.267], ["Mo", 3.11, 8.474, 14.273], ["Mo", 3.102, 4.033, 14.278], ["Mo", 3.14, 12.963, 14.286], ["Mo", 8.345, 8.471, 14.287], ["Mo", 8.354, 12.943, 14.306], ["Mo", 1.67, 6.243, 14.949], ["Mo", 6.896, 6.25, 14.952], ["Mo", 6.907, 1.817, 14.965], ["Mo", 1.692, 1.812, 14.97], ["Mo", 6.917, 10.71, 14.977], ["Mo", 1.7, 10.706, 14.979], ["Mo", 5.483, 8.484, 15.619], ["Mo", 0.257, 4.022, 15.627], ["Mo", 5.484, 4.031, 15.632], ["Mo", 0.267, 8.461, 15.643], ["Mo", 5.499, 12.951, 15.646], ["Mo", 0.289, 12.936, 15.656]], "upper_crystal": {"fills_the_heights_above_A": 15.975, "vectors_A": [[0.0, -4.4559, 0.0], [5.225, 0.0, 0.0], [-1.425, 2.2279, 0.6717]], "atoms_A": [["Mo", 10.711, 12.939, 15.639]]}}, "run_times": ["relaxations of the guest in the boundary's holes, on the learned potential PET-MAD (282 atoms): 1,142 s on 32 vCPUs (AMD EPYC).", "r²SCAN relaxation of the boundary with its guest, in our DFT code (282 atoms): 26 s on one H200.", "r²SCAN single points of the grains' perfect crystals, in our DFT code, 2 runs (1 atoms): 9 to 13 s each on one H200.", "r²SCAN relaxation of the clean boundary, in our DFT code (280 atoms): 13 s on one H200.", "relaxations of the guest in the perfect crystal's holes, on the learned potential PET-MAD (145 atoms): 72 s on 32 vCPUs (AMD EPYC).", "r²SCAN relaxation of the guest in the perfect crystal, in our DFT code, 3 runs (144 to 145 atoms): 22 to 33 s each on one H200.", "r²SCAN single point of the perfect supercell, in our DFT code, 2 runs (144 atoms): 8 to 79 s each on one H200.", "r²SCAN single point of the guest in the perfect crystal, in our DFT code (145 atoms): 90 s on one H200.", "PBEsol relaxation of the bulk, in our DFT code (1 atoms): 7 s on 16 vCPUs (AMD EPYC).", "PBEsol single point of the guest in the perfect crystal, in our DFT code (145 atoms): 57 s on one H200.", "PBEsol single point of the perfect supercell, in our DFT code (144 atoms): 38 s on one H200.", "RPBE relaxation of the bulk, in our DFT code (1 atoms): 9 s on 16 vCPUs (AMD EPYC).", "RPBE single point of the guest in the perfect crystal, in our DFT code (145 atoms): 58 s on one H200.", "RPBE single point of the perfect supercell, in our DFT code (144 atoms): 38 s on one H200.", "r²SCAN single point of the bicrystal with its guests, in our DFT code (282 atoms): 154 s on one H200.", "PBEsol single point of the bicrystal with its guests, in our DFT code (282 atoms): 90 s on one H200.", "PBEsol single points of the grains' perfect crystals, in our DFT code (1 atoms): 11 s on one H200.", "RPBE single point of the bicrystal with its guests, in our DFT code (282 atoms): 91 s on one H200.", "RPBE single points of the grains' perfect crystals, in our DFT code (1 atoms): 14 s on one H200.", "r²SCAN single point of the bicrystal, in our DFT code (280 atoms): 155 s on one H200.", "PBEsol single point of the bicrystal, in our DFT code (280 atoms): 84 s on one H200.", "RPBE single point of the bicrystal, in our DFT code (280 atoms): 87 s on one H200.", "r²SCAN transmission in our DFT code, 2 runs (406 to 407 atoms): 482 to 499 s each on one H200.", "PBEsol transmission in our DFT code, 2 runs (406 to 407 atoms): 444 to 447 s each on one H200.", "LAK transmission in our DFT code, 2 runs (406 to 407 atoms): 511 to 528 s each on one H200.", "r²SCAN relaxation of the boundary with its guests taken out again, in our DFT code (280 atoms): 28 s on one H200."]}